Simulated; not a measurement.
{"formula": "K2SiP2", "space_group": "Ibam", "property": "lattice thermal conductivity", "of": {"temperature_K": 300}, "method": {"name": "the phonons' Boltzmann equation with three-phonon, four-phonon and isotope scattering, and wave-like tunnelling between branches, on forces from r²SCAN+rVV10", "program": "The DFT code, phono3py 4.13 and FourPhonon 1.3, with our own scripts for the force constants", "known_error": "In our test of r²SCAN near 300 K on 44 crystals that are bonded in three dimensions, it lay typically 13% above single crystals' measured values and 50% above polycrystals', and one in ten was off by a factor of 2."}, "notes": ["The crystal is taken as perfectly ordered, and any mixing of its elements on one kind of site, as in a solid solution, would usually lower the conductivity, and greatly if their masses differ widely.", "The conductivity is a mean over directions, for the perfect lattice as it is at 0 K, whether or not that survives to this temperature.", "The force constants were fitted to the forces in 128 randomly displaced supercells, with Born charges found by perturbation theory with r²SCAN.", "The strongest bonds set the cubic forces' share, which says little of a loosely held atom.", "The carriers' medians are weighted by the heat that each mode carries, and that of the free path needn't be the product of the other two. These medians follow whichever modes still carry the heat, so more scattering can raise them.", "The carriers' speed along a direction is only its part that way, and the figures that name no direction are of the mean.", "Branches are counted from the lowest at each wavevector.", "The phonons' mesh has 990 wavevectors, and a listed mode's share of the heat is that of all its equivalent wavevectors together. The modes nearest Γ also stand for the longer waves that the mesh misses, so their shares, and those of the lowest frequencies, depend on the mesh.", "Tunnelling between branches is in the conductivity, and is left out of the shares of the heat and of the medians.", "The grains' walls are taken to scatter every phonon. The values by axis within one grain have the bulk crystal's tunnelling.", "Wavevectors q are in the reciprocal axes of the conventional cell. After ≡ comes the shortest equivalent one.", "The remaining notes are on the crystal's structure and ground state.", "The gap in r²SCAN+rVV10 is typically 20 to 30% too narrow, by our tests."], "structure": {"cell": {"a": 6.805, "b": 12.898, "c": 6.071}, "sites": [["K", "8j", 0.1603, 0.3536, 0], ["Si", "4a", 0, 0, 0.25], ["P", "8j", 0.1666, 0.0968, 0]], "relaxed_in": "r²SCAN+rVV10", "starting_structure": "a calculated one from the Materials Project"}, "values": {"conductivity_W_per_m_K": 2.7, "conductivity_by_axis_W_per_m_K": {"a": 1.8, "b": 1.5, "c": 4.8}, "isotopically_pure_conductivity_W_per_m_K": 2.7, "conductivity_in_100_nm_grains_W_per_m_K": 2.1, "conductivity_by_axis_within_one_100_nm_grain_W_per_m_K": {"a": 1.3, "b": 1.2, "c": 3.9}, "frequency_below_which_heat_is_carried_in_100_nm_grains_cm-1": {"50%": 71, "90%": 333}, "percent_of_heat_by_the_lowest_three_branches_in_100_nm_grains": 53, "lattice_thermal_diffusivity_mm2_per_s": 1.9, "isochoric_heat_capacity_MJ_per_m3_K": 1.39, "heat_carriers": {"median_free_path_nm": 13, "median_speed_km_per_s": 3.0, "median_lifetime_ps": 4.5, "percent_of_heat_capacity_that_carries_half_the_heat": 2.1}, "heat_carriers_along_the_best_direction": {"median_speed_km_per_s": 3.5, "median_lifetime_ps": 3.2, "percent_of_heat_capacity_that_carries_half_the_heat": 1.9}, "heat_carriers_along_the_worst_direction": {"median_speed_km_per_s": 1.6, "median_lifetime_ps": 4.7, "percent_of_heat_capacity_that_carries_half_the_heat": 0.58}, "frequency_below_which_heat_is_carried_cm-1": {"50%": 60, "90%": 278}, "percent_of_heat_by_frequency_cm-1": {"0 to 50": 42, "50 to 100": 24, "100 to 150": 8, "150 to 200": 6, "200 to 250": 7, "250 to 300": 4, "300 to 350": 1, "350 to 400": 1, "400 to 450": 3, "over 450": 3}, "percent_of_heat_by_branch": {"1": 18, "2": 23, "3": 21, "4": 2, "5": 1, "6": 1, "7 to 30": 35}, "modes_that_carry_the_most_heat": [{"branch": 3, "at": "q = (0, 1/5, 1/11)", "equivalent_wavevectors": 4, "frequency_cm-1": 35, "speed_km_per_s": 5.9, "lifetime_ps": 22, "percent_of_heat": 3.0}, {"branch": 3, "at": "q = (0, 0, 1/11)", "equivalent_wavevectors": 2, "frequency_cm-1": 33, "speed_km_per_s": 6.5, "lifetime_ps": 23, "percent_of_heat": 2.0}, {"branch": 3, "at": "q = (1/9, 1/5, 1/11)", "equivalent_wavevectors": 8, "frequency_cm-1": 41, "speed_km_per_s": 4.8, "lifetime_ps": 12, "percent_of_heat": 1.9}, {"branch": 3, "at": "q = (1/9, 0, 1/11)", "equivalent_wavevectors": 4, "frequency_cm-1": 38, "speed_km_per_s": 5.7, "lifetime_ps": 14, "percent_of_heat": 1.8}, {"branch": 2, "at": "q = (0, 2/5, 1/11)", "equivalent_wavevectors": 4, "frequency_cm-1": 35, "speed_km_per_s": 5.5, "lifetime_ps": 14, "percent_of_heat": 1.3}, {"branch": 2, "at": "q = (0, 1/5, 0)", "equivalent_wavevectors": 2, "frequency_cm-1": 12, "speed_km_per_s": 2.2, "lifetime_ps": 110, "percent_of_heat": 1.2}, {"branch": 2, "at": "q = (1/9, 2/5, 1/11)", "equivalent_wavevectors": 8, "frequency_cm-1": 39, "speed_km_per_s": 4.6, "lifetime_ps": 9.7, "percent_of_heat": 1.2}, {"branch": 1, "at": "q = (1/9, 0, 0)", "equivalent_wavevectors": 2, "frequency_cm-1": 13, "speed_km_per_s": 2.4, "lifetime_ps": 80, "percent_of_heat": 1.1}], "heat_capacity_weighted_anharmonic_linewidth_percent_of_frequency": 2.2, "cubic_forces_at_classical_thermal_displacements_percent_of_harmonic": 20, "four_phonon_percent_of_heat_carrying_phonons_scattering": 10, "tunnelling_percent_of_conductivity": 6}, "ground_state": {"method": "r²SCAN+rVV10", "program": "dft", "energy_above_hull_meV_per_atom": 0, "magnetic_order": "none"}, "notes_on_the_results": {"notes": ["The conductivity would be 12% higher without four-phonon scattering, and 1% lower in the relaxation-time approximation.", "Our own correction for the longest sound waves, which phono3py's mesh samples poorly, gives 8% of the conductivity.", "Tunnelling isn't calculated again for the mean values without four-phonon scattering, with one isotope of each element and in grains, but is held at 0.15 W/(m K).", "By the fitted force constants, the lowest optical mode at Γ is 89 cm⁻¹, moving the atoms mostly along c, with 99% of its kinetic energy on K; and the lowest mode of the waves that double the cell, at the zone-boundary point q = (0, 0, 1) ≡ (0, 1, 0), is 26 cm⁻¹, moving the atoms mostly along c, with 42% of its kinetic energy on K, 40% on P and 18% on Si. Under 40 cm⁻¹ the fit can be off by tens of cm⁻¹, and can hide a weak instability.", "A separate calculation of its harmonic spectrum, by frozen waves, found no imaginary mode at its own wavevectors."]}, "run_times": {"this_property": ["Drawing of randomly displaced supercells: 2 s on 4 vCPUs (AMD EPYC).", "r²SCAN+rVV10 single point, 114 runs: from 5 s (30 atoms, 12 k-points) to 17 s (50 atoms, 2×2×2 k-mesh) on 16 vCPUs (AMD EPYC), summing to 20 min.", "r²SCAN+rVV10 single point, 18 runs: from 15 s (30 atoms, 6 k-points) to 21 s (40 atoms, 4 k-points) on 4 vCPUs (AMD EPYC), summing to 5.4 min.", "r²SCAN DFPT permittivity and Born charges with their ground state (10 atoms, 72 k-points, further k-points of its own for the field's response): 10 s on 16 vCPUs (AMD EPYC).", "phono3py and FourPhonon, phonon Boltzmann transport with three-phonon scattering and randomly sampled four-phonon processes, after a fit of force constants to given forces (10 atoms, 990 three-phonon q-points): 3.0 min on 16 vCPUs (AMD EPYC).", "Together these used 6.6 vCPU-hours."]}}